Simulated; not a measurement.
{"formula": "NdB3O6", "space_group": "C2/c", "property": "point defect", "of": {"defect": "F on O's site", "site": ["O", "8f", 0.2006, 0.4121, 0.5009]}, "method": {"name": "HSE06 supercell at one k-point, with the atoms held where r²SCAN left them after a search in PBEsol, and corrected for its size", "program": "VASP 6.6.1, with our DFT code for the band gap and the permittivities, and pydefect 0.10.1 for the correction"}, "notes": ["Charges from +1 to −1 were calculated, in a supercell of 80 atoms whose images lie 9.8 Å apart. There, at one mean-value k-point, away from Γ, VASP relaxed twelve defect structures with PBEsol, and then, with r²SCAN, the best at each charge that the defect held. A relaxation stops, often at its first step in the second functional, once it is predicted to gain under 4 meV more in the first or 8 meV in the second, and that gain is counted. One that runs out of steps may have up to 50 meV left. The size correction (after Kumagai and Oba) uses a static permittivity of 7.7 to 8.6 by axis. Of three sites it is on the one that is lowest at a charge of +1, by 0.91 and 1.26 eV in PBEsol. Its other charges were started only there, and on another site its levels may differ.", "Only the nearest neighbours are listed, so longer bonds may be left out.", "The remaining notes are on the crystal's structure and ground state.", "A real form can lie above another if it is made at high pressure or temperature. DFT can also misrank two forms, as r²SCAN puts rutile above anatase, and hcp Co above bcc.", "Nd is calculated as trivalent, with its 4f electrons held in the core, so their moment and levels are left out. Its PAW file is pslibrary's, regenerated with an added f projector that was set by agreement with VASP.", "The gap in r²SCAN is usually too narrow, but the 4f levels that are left out, above all Pr's and Tb's, can really lie inside a wide gap, and make the real one narrower still."], "caution": "Some of these results are doubtful; see the notes after them.", "values": {"host_band_gap_eV": 7.38, "stable_charges": [1, -1], "transition_levels": [{"charges": "+1/-1", "above_valence_band_eV": 5.04, "below_conduction_band_eV": 2.35}]}, "structure": {"cell": {"a": 9.8, "b": 8.102, "c": 6.37, "beta": 126.56}, "sites": [["Nd", "4e", 0, 0.1984, 0.25], ["B", "4e", 0, 0.7791, 0.25], ["B", "8f", 0.2254, 0.433, 0.0839], ["O", "8f", 0.1022, 0.3123, 0.9926], ["O", "8f", 0.1056, 0.1118, 0.712], ["O", "8f", 0.2006, 0.4121, 0.5009]], "relaxed_in": "r²SCAN", "starting_structure": "a measured one from the Crystallography Open Database"}, "ground_state": {"method": "r²SCAN", "program": "our DFT code", "energy_above_hull_meV_per_atom": 11, "magnetic_order_without_4f_moments": "none"}, "notes_on_the_results": {"notes": ["VASP then ran HSE06 on three of the defect's structures and on the perfect cell, with the atoms held. Those are the states that were stable in r²SCAN or might become so, and the hybrid hasn't tested any other charge. The valence-band top is the perfect cell's highest level, moved by r²SCAN's step from its k-point to the true top, and the gap of 7.4 eV is HSE06's by our DFT code. The 4f electrons of Nd are held in the core, so any band edge, level or trapping that they would bring is left out.", "As the Fermi level rises through the gap, the defect's charge goes from +1 to −1. (+1/−1) lies 5.04 eV above the valence-band top and 2.35 eV below the conduction-band bottom. It takes more than one electron at once (negative U), and there the charge 0 lies 0.64 eV higher.", "Counting from the valence-band top, the study from r²SCAN's energies, in the same gap, has (+1/−1) at 4.99 eV.", "At a charge of +1, it has 1 B at 1.51 Å, where O had 1 B at 1.33 Å, and lies 0.3 Å off the site, and one O atom has moved 0.8 Å towards the defect's site. At a charge of −1, it has 1 B at 1.56 Å, where O had 1 B at 1.33 Å, and lies 0.5 Å off the site, and 2 B atoms have moved 0.7 Å off their sites.", "HSE06 often makes so wide a gap too narrow, by a few tenths of an eV or, in the widest, by over 2 eV, so levels may lie further from one edge or both than is given, and one just inside the true gap may be missed.", "The remaining notes are on the crystal's structure and ground state.", "The crystal lies 11 meV per atom above another structure of this formula, one from the Materials Project in space group Pnma."], "on_the_method": {"known_error": "Twenty donors' levels were 0.13 eV from measured ones on average, but the eight deeper than 0.1 eV were 0.3 off and the worst 1.2."}}, "run_times": {"this_property": ["Our DFT code, r²SCAN single point (20 atoms, 48 k-points): 6 s on 4 vCPUs (AMD EPYC).", "Our DFT code, HSE06 single point with band energies (20 atoms, 3×3×3 k-mesh, bands at 5 k-points): 58 s on 16 vCPUs (AMD EPYC).", "Our DFT code, r²SCAN single point with band energies (20 atoms, 100 k-points, bands at 4 k-points): 16 s on 4 vCPUs (AMD EPYC).", "Our DFT code, r²SCAN DFPT Γ-point phonons, permittivity and Born charges with their ground state (20 atoms, 48 k-points): 4.6 min on 16 vCPUs (AMD EPYC).", "pydefect, finite-size charge corrections, 13 runs: 1 to 3 s each on 4 vCPUs, summing to 28 s.", "Its runs, timed or not, include those on the perfect crystal, and the semilocal search for the defect's structures."]}}